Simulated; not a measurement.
{"formula": "ScCuAu", "space_group": "I4mm", "property": "orbital make-up of the electronic states", "method": {"name": "r²SCAN, with Löwdin's projections of the states", "program": "our DFT code", "known_error": "In our tests on 61 crystals, our DFT code and VASP agreed within 0.05 eV on a centre and 1 point on a share nine times in ten, but another choice of orbitals often changes a share by 10 to 60% of itself, and typically moves a centre by 0.1 eV, or by 0.3 for an early metal's d and 0.7 for a metal's p."}, "notes": ["Our DFT code projects the states on free atoms' orbitals, made orthogonal by Löwdin's method, and our own script averages over energy, so counts and shares are approximate.", "A shell's centre is the mean energy of the middle 80% of its filled states, over all its element's atoms, and its marks are the means around their 10% and 90% points. Its count includes its share of the bonds, so a formally empty shell has one too.", "Energies are from the Fermi level, and states are counted down to −12 eV, or −17 for Sc 3d. A shell may have gaps between its marks, so its centre is a mean and needn't be a level. Weight in a distant band can pull a mark far out, and the centre too.", "Densities of states are of both spins, and are converged to about 5%, except beside narrow peaks and in dips. Those at the Fermi level are averaged over about 0.1 eV, so beside a steep edge they take in its tail.", "The d shell of Sc is wide enough to take in part of the neighbours' states, so its weight in the filled states and at the Fermi level can be too high.", "These states are calculated without spin–orbit coupling, which would split Au 5d."], "caution": "Some of these results are doubtful; see the notes after them.", "structure": {"cell": {"a": 3.431, "c": 8.479}, "sites": [["Sc", "2a", 0, 0, 0], ["Cu", "2a", 0, 0, 0.3335], ["Au", "2a", 0, 0, 0.6683]], "relaxed_in": "r²SCAN", "starting_structure": "a calculated one from the Open Quantum Materials Database"}, "values": {"filled_shells": {"Sc 3d": {"electrons_per_atom": 2.0, "centre_eV": -2.41, "lower_mark_eV": -5.7, "upper_mark_eV": -0.4}, "Cu 3d": {"electrons_per_atom": 9.7, "centre_eV": -2.97, "lower_mark_eV": -4.1, "upper_mark_eV": -2.5}, "Au 5d": {"electrons_per_atom": 9.6, "centre_eV": -5.25, "lower_mark_eV": -6.0, "upper_mark_eV": -3.5}}, "states_at_the_fermi_level_per_eV_per_atom": 0.34, "mean_states_per_eV_per_atom_in_ranges_from_the_fermi_level": {"−1.5 to 0 eV": 0.4, "−0.3 to 0 eV": 0.35, "0 to 0.3 eV": 0.34, "0 to 1.5 eV": 0.43}, "shares_at_the_fermi_level_percent": {"Sc 3d": 48, "Au 5d": 4, "Cu 3d": 3, "the rest": 46}, "states_at_the_fermi_level_per_eV_per_atom_of_its_element": {"Sc 3d": 0.49, "Cu 3d": 0.029, "Au 5d": 0.037}}, "ground_state": {"method": "r²SCAN", "program": "our DFT code", "energy_above_hull_meV_per_atom": 9, "magnetic_order": "none"}, "notes_on_the_results": {"notes": ["Within 1.5 eV of the Fermi level the density of states, per eV and atom and averaged over about 0.1 eV, is highest (0.92) at +1.35 eV. Within 1.5 eV of the Fermi level it is lowest (0.20) at +0.65 eV.", "The rest of the states lies in shells that aren't named, such as most elements' outer s, or in no orbital, as between the atoms. At the Fermi level it is so large that the named shells are a poor description. Most metals' empty p shells aren't projected on, so their neighbours' counts and shares take in part of that weight."]}, "run_times": {"this_property": ["Our DFT code, r²SCAN single point with density of states (3 atoms, 11×11×11 k-mesh, 21×21×21 k-mesh for the density of states): 36 s on 4 vCPUs (AMD EPYC)."]}}